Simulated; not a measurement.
{"formula": "Ba3As2", "space_group": "R-3c", "property": "refractive index and optical absorption", "method": {"name": "r²SCAN+rVV10 by independent particles, moved to HSE06's gap, without excitons, local fields, phonons or spin–orbit coupling", "program": "dft", "known_error": "In our tests on 54 crystals with direct gaps over 1.2 eV, it missed the refractive index measured below the gap by 3% on average, while Abbe numbers were about a quarter too high, and absorption near the edge was often only half the measured."}, "notes": ["The onsets share the error of HSE06's gap. In our tests on 150 semiconductors to which it gave 1 to 4 eV, HSE06 missed the measured gap by 0.3 eV on average, and was up to about 1 eV too narrow in ionic ones."], "caution": "The crystal's structure or ground state is in some doubt; see the notes after the results.", "structure": {"cell": {"a": 8.324, "c": 21.685}, "sites": [["Ba", "18e", 0.2932, 0, 0.25], ["As", "12c", 0, 0, 0.1445]], "relaxed_in": "r²SCAN+rVV10", "starting_structure": "a calculated one from the Alexandria database"}, "values": {"refractive_index_at_long_wavelengths": 2.65, "electronic_permittivity": 7.03, "refractive_index_at_589_nm": 3.54, "refractive_index_at_589_nm_by_polarisation": {"across c": 3.28, "along c": 4.05}, "birefringence_at_long_wavelengths": 0.14, "birefringence_at_589_nm": 0.762, "abbe_number": null, "onset_of_direct_absorption_at_1_per_μm_eV": 1.55, "onset_above_band_gap_eV": 0.24, "onset_of_direct_absorption_at_10_per_μm_eV": 2.07, "direct_absorption_at_589_nm_per_μm": 13, "efficiency_of_an_ideal_solar_cell_0.5_μm_thick_by_direct_absorption_percent": 26.2}, "ground_state": {"method": "r²SCAN+rVV10", "program": "dft", "energy_above_hull_meV_per_atom": 76, "magnetic_order": "none"}, "notes_on_the_results": {"notes": ["Every transition is moved up by 0.32 eV, which makes the least direct gap 1.43 eV, as in HSE06. The band gap in HSE06 is 1.31 eV, and without phonons nothing is absorbed between the two.", "The transition across r²SCAN+rVV10's least direct gap, at Γ, is weak: its Kane energy 2|p|²/m is 0.81 eV, as a mean over polarisations (1.2 across c and 0.00 along c). That is summed over the 2 transitions within about 0.03 eV of the lowest. The first transition at that point whose mean Kane energy is 1 eV or more lies 0.15 eV higher.", "The polarisations' onsets lie close together: their spread, from where one reaches 1 per μm to where all do, is 0.04 eV.", "Up to 8 eV, the mean ε₂, smoothed by 0.1 eV, has peaks of 8.6 at 2.7 eV and 6.8 at 5.2 eV.", "Light of 589 nm lies above the direct gap, so the index there is the real part of a complex one, which we haven't tested and which can change fast with the wavelength. The mean index doesn't rise from 656 nm to 486, where it is 3.26 and 3.23, so it has no Abbe number.", "Sunlight (AM1.5G) offers 35.6 mA/cm² above the band gap of 1.31 eV, of which a film 500 nm thick on a mirror, with no reflection at its front, absorbs 28.2 by direct transitions. With only the radiative loss of a perfect absorber with that gap, a film's efficiency would be 26.2%.", "The remaining notes are on the crystal's structure and ground state.", "The crystal lies 76 meV per atom above another structure of this formula, one built by analogy with a form of Ba₃P₂, in space group I-42d.", "At its size, the gap in r²SCAN+rVV10 is typically 20 to 40% too narrow, by our tests, and can be under half the real one."]}, "run_times": {"this_property": ["HSE06 single point with band energies (10 atoms, 50 k-points, bands at 3 k-points): 37 s on 16 vCPUs (AMD EPYC).", "r²SCAN+rVV10 single point with independent-particle optics (10 atoms, 50 k-points, 162 bands, k·p interpolation between the k-points): 58 s on 4 vCPUs (AMD EPYC).", "r²SCAN+rVV10 single point with independent-particle optics (10 atoms, 50 k-points, 1 k-point for the optics, 49 empty bands): 28 s on 4 vCPUs (AMD EPYC).", "Together these used 16 vCPU-minutes."]}}